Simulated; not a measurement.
{"formula": "Zn2P2O7", "space_group": "C2/m", "property": "lattice thermal conductivity", "of": {"temperature_K": 300}, "method": {"name": "harmonic phonons by finite displacements in r²SCAN", "program": "Our DFT code for the forces and phonopy 4.13 for the interpolation, with our own scripts for the force constants and sums", "known_error": "In our tests of r²SCAN, 11 of 136 crystals with a measured structure had an imaginary mode, and in 7 crystals whose lowest mode was at 20i to 73i cm⁻¹, VASP's lay within 9 cm⁻¹ of it."}, "notes": ["Wavevectors q are in the reciprocal axes of the conventional cell.", "The remaining notes are on the crystal's structure and ground state.", "A real form can lie above another if it is made at high pressure or temperature. DFT can also misrank two forms, as r²SCAN puts rutile above anatase, and hcp Co above bcc.", "The gap in r²SCAN is typically 20 to 30% too narrow, by our tests."], "caution": "Some of these results are doubtful; see the notes after them.", "structure": {"cell": {"a": 6.564, "b": 8.264, "c": 4.512, "beta": 104.86}, "sites": [["Zn", "4g", 0, 0.3094, 0], ["P", "4i", 0.2157, 0, 0.4071], ["O", "2c", 0, 0, 0.5], ["O", "4i", 0.382, 0, 0.7136], ["O", "8j", 0.2224, 0.153, 0.222]], "relaxed_in": "r²SCAN", "starting_structure": "a calculated one from the Materials Project"}, "values": {"conductivity_W_per_m_K": null}, "ground_state": {"method": "r²SCAN", "program": "our DFT code", "energy_above_hull_meV_per_atom": 10, "magnetic_order": "none"}, "notes_on_the_results": {"notes": ["No conductivity was calculated, since the Boltzmann equation needs every phonon to be real.", "There are imaginary modes at 5 of the 9 wavevectors that were calculated. The lowest calculated mode is 59i cm⁻¹ at q = (0, 0, 1/2). It has 53% of its kinetic energy on O and 47% on Zn. O moves furthest. So the crystal would distort at 0 K, unless zero-point motion prevents it. Heat can make such a structure stable, which harmonic phonons can't show.", "The remaining notes are on the crystal's structure and ground state.", "The crystal lies 10 meV per atom above another structure of this formula, one from the Materials Project in space group Pbcm.", "Another structure of this formula, a measured one (COD 2310787) in space group C2/c, lies 7 meV per atom below the crystal."]}, "run_times": {"this_property": ["Our DFT code, r²SCAN single point, 23 runs (11 atoms, 128 k-points): 10 to 16 s each on 4 vCPUs (AMD EPYC), summing to 5.0 min.", "Our DFT code, r²SCAN single point, 104 runs: from 6 s (22 atoms, 64 k-points) to 22 s (44 atoms, 32 k-points) on 16 vCPUs (AMD EPYC), summing to 23 min.", "Our DFT code, r²SCAN DFPT permittivity and Born charges with their ground state (11 atoms, 80 k-points, further k-points of its own for the field's response): 9 s on 16 vCPUs (AMD EPYC).", "phonopy, phonon spectrum and thermal properties from given force constants (11 atoms): 4 s on 4 vCPUs (AMD EPYC).", "phonopy, phonon density of states from given force constants (11 atoms): 2 s on 4 vCPUs (AMD EPYC).", "Together these used 6.4 vCPU-hours."]}}